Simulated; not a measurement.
{"material": "In(101) on ZnWO₄(010) (wolframite structure)", "family": "metal films on oxides and halides", "design": {"metal": "In(101)", "substrate": "ZnWO4(010)"}, "interface": "In(101) on ZnWO₄(010) (wolframite structure)", "metal_structure": "body-centred tetragonal", "model": "A clean film on a clean face, at 0 K. It is strained to a common cell with at least six of its atoms to a layer, and never to a smaller one or a multiple of that, even where the two lattices match, so it usually meets the face at many different sites. The work of adhesion is the work to part them, or twice the metal's surface energy if that is less. The contact angle follows from it by the Young–Dupré equation.", "method": "r²SCAN+rVV10 with PAW at 450 eV, in the DFT code. The learned potential PET-MAD searched for the face's reconstruction and the film's placing, and DFT relaxed the lowest that it found, with the ceramic's lower half held and the film's outer layers rigid. There is no dipole correction. Each material's crystal and surface energy, and an insulator's band edges, were calculated once beforehand, and aren't among this design's timed runs.", "check_against_measurements": {"summary": "The work of adhesion was compared with published wetting, mostly read at second hand (Harding 1970, Ogino 1973, Li 1992, Gladkikh 2015, and others). Nearly all is of liquid drops, whose works were divided by 0.78, the median ratio of the liquids' measured tensions to the calculated surface energies. On 46 pairs, changes were 0.73 J/m² off, against 0.84 for predicting none, but changes of substrate alone were no better than predicting none, and Fe, Co and Ni on silica came out about 1 J/m² too low. So the least change is supported only for a change of metal. A single contact angle, fitted to all pairs, does better, at 0.60. Pairs that reacted in the laboratory were left out, though some are allowed here, such as Ti on MgO. The angle was not scored, and the height and the barrier are unchecked. Three pairs that were found later, on Y₂O₃ and BaTiO₃, were missed by 0.4 to 0.6 J/m², and leave those figures nearly as they are. Only 16 of the listed crystals were compared, so the rest are unchecked, as are films of Sb, Bi and compounds.", "properties": {"work of adhesion": {"bar": "missed, with an error in a change of 0.73 J/m² where at most 0.45 was allowed, and 73% of signs right where 80% were needed", "least_change_taken_as_resolved": "0.8 J/m²"}}, "failed": {"a work of adhesion's change between two substrates": "an error in a change of 0.68 J/m², against a bar of 0.45 and 0.60 for predicting no change"}}, "warnings": ["A barrier below about 1 eV may be no barrier at all, since r²SCAN's Fermi level stops near its own conduction edge, which lies up to 0.8 eV below HSE06's.", "There is no Hubbard U, and no spin unless the metal is a magnet, so electrons that pass to the oxide's cations are poorly described."], "work_of_adhesion_J_per_m2": 0.49, "work_to_part_J_per_m2": 0.49, "work_to_part_before_sides_relax_J_per_m2": 0.6, "work_to_part_by_PET_MAD_J_per_m2": 0.25, "given_back_as_sides_relax_J_per_m2": {"film": 0.01, "ceramic": 0.1}, "contact_angle_degrees": 93, "metal_surface_energy_J_per_m2": 0.52, "ceramic_surface_energy_mean_of_both_faces_J_per_m2": 0.68, "first_layer_above_highest_ceramic_atom_angstrom": 2.58, "first_layer_to_nearest_ceramic_atom": {"In–O": {"least_angstrom": 2.52, "mean_angstrom": 2.96, "film_atoms": 10, "film_atoms_near_the_least": 5, "near_means_within_angstrom": 0.35}, "In–Zn": {"least_angstrom": 2.86, "mean_angstrom": 3.59, "film_atoms": 10, "film_atoms_near_the_least": 2, "near_means_within_angstrom": 0.35}, "In–W": {"least_angstrom": 3.81, "mean_angstrom": 4.18, "film_atoms": 10, "film_atoms_near_the_least": 4, "near_means_within_angstrom": 0.35}}, "in_the_top_angstrom_of_a_cell_of_the_bare_face": "2 O and 1 Zn", "area_angstrom2": 91.3, "film_principal_strains": [0.0066, -0.0452], "angle_as_laid_between_film_shortest_in_plane_bond_and_face_shortest_repeat_degrees": 72.0, "k_mesh": [4, 2, 1], "electron_barrier_with_HSE06_edges_eV": 0.44, "ceramic_HSE06_gap_on_its_mesh_eV": 4.42, "barrier_range_over_the_middle_atoms_eV": 0.09, "barrier_definition": "The bulk's HSE06 conduction edge, lined up on the electrostatic potential at the slab's middle atoms, less the slab's r²SCAN+rVV10 Fermi level. The range is the span of those atoms' line-ups. That span is between single sites of a thin, relaxed slab, and isn't the mean's error. In 173 test designs the innermost atoms alone moved the mean by at most about 0.25 eV.", "bulk_HSE06_and_r2SCAN_edges_seconds_on_16_CPUs": 89, "crystals": ["ZnWO₄ is indexed in P2/c, with a = 4.657 Å, b = 5.696 Å, c = 4.901 Å, β = 90.5°, as DFT relaxed it. It started from the Crystallography Open Database's entry 1520641, which PET-MAD relaxed first."], "structure_relaxed_by_PET_MAD": {"cell_angstrom": [[-4.863, -4.657, 0.0], [9.879, -9.314, 0.0], [0.0, 0.0, 32.186]], "elements": ["O", "O", "O", "O", "O", "O", "O", "O", "Zn", "Zn", "Zn", "Zn", "W", "W", "W", "W", "O", "O", "O", "O", "O", "O", "O", "O", "O", "O", "O", "O", "O", "O", "O", "O", "W", "W", "W", "W", "Zn", "Zn", "Zn", "Zn", "O", "O", "O", "O", "O", "O", "O", "O", "O", "O", "O", "O", "O", "O", "O", "O", "Zn", "Zn", "Zn", "Zn", "W", "W", "W", "W", "O", "O", "O", "O", "O", "O", "O", "O", "O", "O", "O", "O", "O", "O", "O", "O", "W", "W", "W", "W", "Zn", "Zn", "Zn", "Zn", "O", "O", "O", "O", "O", "O", "O", "O", "In", "In", "In", "In", "In", "In", "In", "In", "In", "In", "In", "In", "In", "In", "In", "In", "In", "In", "In", "In", "In", "In", "In", "In", "In", "In", "In", "In", "In", "In", "In", "In", "In", "In", "In", "In", "In", "In", "In", "In"], "positions_angstrom": [[2.861, -8.113, 5.503], [2.823, -3.456, 5.503], [-2.078, -3.456, 5.503], [7.762, -8.113, 5.503], [4.622, -5.847, 5.5], [-0.279, -5.847, 5.5], [-0.317, -1.19, 5.5], [4.66, -10.504, 5.5], [1.31, -9.308, 6.032], [1.272, -4.651, 6.032], [-3.629, -4.651, 6.032], [6.212, -9.308, 6.032], [3.741, -6.977, 6.558], [-1.161, -6.977, 6.558], [-1.199, -2.32, 6.558], [3.779, -11.633, 6.558], [0.347, -8.014, 7.081], [0.309, -3.357, 7.081], [5.286, -12.67, 7.081], [5.248, -8.014, 7.081], [2.23, -5.949, 7.081], [-2.671, -5.949, 7.081], [7.169, -10.606, 7.081], [2.268, -10.606, 7.081], [4.653, -5.97, 8.253], [-0.248, -5.97, 8.253], [-0.286, -1.313, 8.253], [4.691, -10.627, 8.253], [2.818, -7.998, 8.256], [2.78, -3.341, 8.256], [-2.121, -3.341, 8.256], [7.719, -7.998, 8.256], [1.285, -6.988, 8.725], [1.247, -2.331, 8.725], [6.224, -11.645, 8.725], [6.186, -6.988, 8.725], [3.715, -4.659, 9.477], [-1.186, -4.659, 9.477], [8.654, -9.316, 9.477], [3.753, -9.316, 9.477], [2.024, -5.79, 9.826], [-2.878, -5.79, 9.826], [6.963, -10.447, 9.826], [2.062, -10.447, 9.826], [0.541, -8.18, 9.826], [0.503, -3.523, 9.826], [5.481, -12.837, 9.826], [5.442, -8.18, 9.826], [2.999, -8.183, 11.238], [2.951, -3.529, 11.239], [-1.949, -3.524, 11.251], [7.895, -8.179, 11.25], [4.476, -5.79, 11.236], [-0.437, -5.793, 11.241], [-0.465, -1.136, 11.256], [4.512, -10.448, 11.246], [1.311, -9.324, 11.498], [1.255, -4.657, 11.495], [-3.638, -4.659, 11.505], [6.209, -9.321, 11.495], [3.728, -6.98, 12.321], [-1.165, -6.997, 12.325], [-1.21, -2.331, 12.339], [3.778, -11.644, 12.335], [0.372, -8.005, 12.8], [0.326, -3.35, 12.824], [5.309, -12.655, 12.822], [5.278, -7.996, 12.805], [2.19, -5.976, 12.791], [-2.713, -5.982, 12.817], [7.134, -10.626, 12.818], [2.236, -10.628, 12.827], [4.663, -5.953, 13.996], [-0.234, -5.958, 13.993], [-0.265, -1.305, 14.028], [4.703, -10.604, 14.009], [2.797, -8.024, 13.99], [2.768, -3.373, 14.0], [-2.145, -3.353, 14.016], [7.695, -8.025, 14.012], [1.286, -6.984, 14.459], [1.264, -2.322, 14.466], [6.224, -11.622, 14.493], [6.16, -7.018, 14.449], [3.733, -4.652, 15.078], [-1.177, -4.653, 15.029], [8.673, -9.303, 15.069], [3.711, -9.336, 15.051], [2.15, -5.846, 15.543], [-2.729, -5.861, 15.565], [7.092, -10.488, 15.582], [2.154, -10.532, 15.609], [0.436, -8.117, 15.574], [0.419, -3.49, 15.595], [5.35, -12.75, 15.592], [5.294, -8.134, 15.546], [11.752, -19.966, 18.025], [8.132, -15.844, 18.355], [8.673, -19.253, 18.501], [9.229, -22.392, 18.452], [14.641, -21.07, 18.36], [5.143, -15.027, 18.584], [5.796, -18.141, 17.952], [11.029, -16.853, 18.371], [12.145, -23.273, 18.412], [7.674, -12.696, 18.547], [12.64, -21.811, 21.253], [9.174, -17.644, 21.198], [9.685, -20.935, 21.26], [15.06, -19.517, 21.226], [5.706, -13.464, 21.28], [6.211, -16.777, 21.258], [6.734, -19.972, 21.199], [12.096, -18.612, 21.23], [3.259, -15.782, 21.277], [8.658, -14.419, 21.248], [13.11, -20.232, 23.987], [9.645, -16.041, 23.987], [10.162, -19.301, 23.987], [10.678, -22.561, 23.987], [6.18, -11.85, 23.987], [6.696, -15.11, 23.987], [7.213, -18.37, 23.987], [7.73, -21.63, 23.987], [3.748, -14.178, 23.987], [4.265, -17.438, 23.987], [11.255, -20.879, 26.686], [7.79, -16.688, 26.686], [8.306, -19.948, 26.686], [13.686, -18.551, 26.686], [14.203, -21.81, 26.686], [4.841, -15.756, 26.686], [5.358, -19.016, 26.686], [10.738, -17.619, 26.686], [11.771, -24.139, 26.686], [7.273, -13.428, 26.686]]}, "structure_relaxed_by_DFT": {"cell_angstrom": [[-4.863, -4.657, 0.0], [9.879, -9.314, 0.0], [0.0, 0.0, 32.186]], "elements": ["O", "O", "O", "O", "O", "O", "O", "O", "Zn", "Zn", "Zn", "Zn", "W", "W", "W", "W", "O", "O", "O", "O", "O", "O", "O", "O", "O", "O", "O", "O", "O", "O", "O", "O", "W", "W", "W", "W", "Zn", "Zn", "Zn", "Zn", "O", "O", "O", "O", "O", "O", "O", "O", "O", "O", "O", "O", "O", "O", "O", "O", "Zn", "Zn", "Zn", "Zn", "W", "W", "W", "W", "O", "O", "O", "O", "O", "O", "O", "O", "O", "O", "O", "O", "O", "O", "O", "O", "W", "W", "W", "W", "Zn", "Zn", "Zn", "Zn", "O", "O", "O", "O", "O", "O", "O", "O", "In", "In", "In", "In", "In", "In", "In", "In", "In", "In", "In", "In", "In", "In", "In", "In", "In", "In", "In", "In", "In", "In", "In", "In", "In", "In", "In", "In", "In", "In", "In", "In", "In", "In", "In", "In", "In", "In", "In", "In"], "positions_angstrom": [[2.861, -8.113, 5.503], [2.823, -3.456, 5.503], [-2.078, -3.456, 5.503], [7.762, -8.113, 5.503], [4.622, -5.847, 5.5], [-0.279, -5.847, 5.5], [-0.317, -1.19, 5.5], [4.66, -10.504, 5.5], [1.31, -9.308, 6.032], [1.272, -4.651, 6.032], [-3.629, -4.651, 6.032], [6.212, -9.308, 6.032], [3.741, -6.977, 6.558], [-1.161, -6.977, 6.558], [-1.199, -2.32, 6.558], [3.779, -11.633, 6.558], [0.347, -8.014, 7.081], [0.309, -3.357, 7.081], [5.286, -12.67, 7.081], [5.248, -8.014, 7.081], [2.23, -5.949, 7.081], [-2.671, -5.949, 7.081], [7.169, -10.606, 7.081], [2.268, -10.606, 7.081], [4.653, -5.97, 8.253], [-0.248, -5.97, 8.253], [-0.286, -1.313, 8.253], [4.691, -10.627, 8.253], [2.818, -7.998, 8.256], [2.78, -3.341, 8.256], [-2.121, -3.341, 8.256], [7.719, -7.998, 8.256], [1.285, -6.988, 8.725], [1.247, -2.331, 8.725], [6.224, -11.645, 8.725], [6.186, -6.988, 8.725], [3.715, -4.659, 9.477], [-1.186, -4.659, 9.477], [8.654, -9.316, 9.477], [3.753, -9.316, 9.477], [2.024, -5.79, 9.826], [-2.878, -5.79, 9.826], [6.963, -10.447, 9.826], [2.062, -10.447, 9.826], [0.541, -8.18, 9.826], [0.503, -3.523, 9.826], [5.481, -12.837, 9.826], [5.442, -8.18, 9.826], [3.001, -8.177, 11.2], [2.944, -3.53, 11.208], [-1.952, -3.522, 11.218], [7.901, -8.171, 11.204], [4.481, -5.787, 11.201], [-0.438, -5.799, 11.199], [-0.462, -1.139, 11.214], [4.525, -10.444, 11.209], [1.307, -9.313, 11.534], [1.257, -4.66, 11.538], [-3.635, -4.66, 11.562], [6.207, -9.309, 11.55], [3.736, -6.98, 12.306], [-1.168, -6.994, 12.311], [-1.204, -2.33, 12.322], [3.781, -11.64, 12.313], [0.373, -8.003, 12.749], [0.327, -3.359, 12.778], [5.317, -12.646, 12.783], [5.29, -7.977, 12.754], [2.192, -5.974, 12.738], [-2.719, -5.996, 12.773], [7.14, -10.621, 12.779], [2.247, -10.608, 12.769], [4.654, -5.93, 13.971], [-0.279, -5.967, 13.948], [-0.275, -1.314, 13.967], [4.707, -10.579, 13.969], [2.845, -7.998, 13.963], [2.785, -3.391, 13.987], [-2.142, -3.358, 13.972], [7.734, -7.995, 13.948], [1.284, -6.982, 14.404], [1.262, -2.362, 14.434], [6.224, -11.612, 14.451], [6.185, -6.955, 14.407], [3.735, -4.669, 15.241], [-1.2, -4.665, 15.084], [8.678, -9.3, 15.052], [3.747, -9.296, 15.134], [2.018, -5.802, 15.496], [-2.787, -5.865, 15.529], [7.087, -10.484, 15.536], [2.154, -10.51, 15.564], [0.526, -8.117, 15.542], [0.41, -3.489, 15.548], [5.363, -12.735, 15.554], [5.41, -8.133, 15.493], [11.856, -20.028, 18.074], [8.271, -15.901, 18.104], [8.879, -19.14, 18.05], [9.367, -22.338, 18.008], [14.715, -21.109, 18.193], [5.276, -15.055, 18.338], [5.907, -18.244, 17.998], [11.233, -16.836, 18.172], [12.198, -23.41, 18.254], [7.766, -12.746, 18.268], [12.484, -21.812, 21.047], [9.009, -17.697, 20.84], [9.527, -20.89, 20.848], [14.929, -19.458, 20.984], [5.568, -13.439, 21.056], [6.101, -16.766, 21.055], [6.578, -20.027, 21.06], [11.967, -18.593, 21.027], [3.134, -15.8, 21.024], [8.519, -14.44, 20.986], [13.105, -20.215, 23.716], [9.64, -16.024, 23.716], [10.157, -19.284, 23.716], [10.674, -22.544, 23.716], [6.175, -11.833, 23.716], [6.692, -15.093, 23.716], [7.208, -18.353, 23.716], [7.725, -21.612, 23.716], [3.743, -14.162, 23.716], [4.26, -17.421, 23.716], [11.25, -20.862, 26.415], [7.785, -16.671, 26.415], [8.301, -19.931, 26.415], [13.681, -18.534, 26.415], [14.198, -21.794, 26.415], [4.836, -15.74, 26.415], [5.353, -18.999, 26.415], [10.733, -17.602, 26.415], [11.766, -24.122, 26.415], [7.268, -13.411, 26.415]]}, "run_times": ["search of a film's placings with PET-MAD (136 atoms): 119 s on 16 vCPUs (AMD EPYC).", "r²SCAN+rVV10 relaxation of a slab, 5 runs (40 to 136 atoms): 32 to 629 s each on 16 vCPUs (AMD EPYC, Intel Xeon).", "r²SCAN+rVV10 levels of a slab (136 atoms): 127 s on 16 vCPUs (AMD EPYC)."]}